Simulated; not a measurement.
{"formula": "Pu2Ni2Sn", "space_group": "P4/mbm", "property": "Bader charges", "method": {"name": "r²SCAN, with Bader's analysis of the density", "program": "our DFT code", "known_error": "In our tests on over 100 crystals, our DFT code's and VASP's mean charges of an element differed by 0.01 e in the median, and by about 0.3 e at most, in perchlorates, where our DFT code's match a calculation with all the electrons."}, "notes": ["A Bader charge is not an oxidation state: in a salt it's usually smaller, and in an alloy it also counts how the atoms share the space.", "Our own script averages the atoms' charges, and gives any maximum of the density on a bond between two like atoms of a non-metal or metalloid to those atoms.", "Electrons between the atoms, as in an electride, count as an atom's unless the density has a maximum there.", "The values leave out spin–orbit coupling.", "The remaining notes are on the crystal's structure and ground state.", "A partly filled 5f shell has several states in r²SCAN, and a calculation can end in one that is up to 0.1 eV per atom above the lowest, with another gap and another ranking of the magnetic orders. In our tests, r²SCAN's volumes for metals with moments on plutonium ran from 6% too small to 10% too large.", "The ground state's moments on plutonium are the spins alone, without the orbital moments that spin–orbit coupling brings. The real moments on plutonium, and their order, may be quite different, and in many such metals they vanish.", "DFT can miss strong correlation in the 5f bands of plutonium, so the real states at the Fermi level may be quite different.", "r²SCAN can give a metal moments that are too large, or that the real one lacks, and can choose the wrong order."], "caution": "The crystal's structure or ground state is in some doubt; see the notes after the results.", "values": {"mean_charges_e": {"Pu": 1.11, "Ni": -0.82, "Sn": -0.57}, "mean_basin_volumes_Å3": {"Pu": 20.8, "Ni": 16.3, "Sn": 24.9}}, "structure": {"cell": {"a": 7.341, "c": 3.679}, "sites": [["Pu", "4g", 0.1785, 0.6785, 0], ["Ni", "4h", 0.3787, 0.8787, 0.5], ["Sn", "2b", 0, 0, 0.5]], "relaxed_in": "r²SCAN", "starting_structure": "a calculated one from the Materials Project"}, "ground_state": {"method": "r²SCAN", "program": "our DFT code", "energy_above_hull_meV_per_atom": 33, "magnetic_order": "antiferromagnetic"}, "notes_on_the_results": {"notes": ["The remaining notes are on the crystal's structure and ground state.", "Learned potentials relaxed some other structures of this formula and put them higher, and DFT didn't calculate them, so one may still be lower.", "In its magnetic order, a distortion shifts atoms by up to 0.03 Å, which is averaged out in the structure that is given."]}, "run_times": {"this_property": ["Our DFT code, r²SCAN single point with Bader charges (20 atoms, 256 k-points, spin-polarised): 1.7 min on 16 vCPUs (AMD EPYC)."]}}